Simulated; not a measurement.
{"formula": "HgAs2", "space_group": "C2/m", "property": "band gap", "method": {"name": "HSE06, without phonons or spin–orbit coupling, but for the values that name the coupling", "program": "dft", "known_error": "In our tests HSE06 closed several narrow gaps, of up to 0.3 eV, and an optical one of 0.75 eV. A zero can also be false where the real crystal has a lower symmetry."}, "structure": {"cell": {"a": 11.169, "b": 3.526, "c": 4.383, "beta": 112.46}, "sites": [["Hg", "2a", 0, 0, 0], ["As", "4i", 0.1919, 0, 0.8076]], "relaxed_in": "r²SCAN+rVV10", "starting_structure": "a calculated one from the Alexandria database"}, "values": {"band_gap_eV": 0.0, "band_gap_with_spin_orbit_eV": 0.0}, "ground_state": {"method": "r²SCAN+rVV10", "program": "dft", "energy_above_hull_meV_per_atom": 55, "band_gap_eV": 0.0, "band_gap_with_spin_orbit_eV": 0.0, "magnetic_order": "none"}, "notes_on_the_results": {"notes": ["The valence and conduction bands overlap, by at least 0.41 eV.", "When HSE06 is made self-consistent with spin–orbit coupling, any gap is still under 0.05 eV.", "The remaining notes are on the crystal's structure and ground state.", "Another structure of this formula, one built by analogy with a form of CdAs₂, in space group I4_122, lies 17 meV per atom below the crystal."]}, "run_times": {"this_property": ["HSE06 single point with band energies (3 atoms, 243 k-points, bands at 6 k-points): 80 s on 16 vCPUs (AMD EPYC).", "HSE06+SOC single point with band energies (3 atoms, 243 k-points, bands at 3 k-points): 4.4 min on 16 vCPUs (AMD EPYC).", "Together these used 91 vCPU-minutes."]}}